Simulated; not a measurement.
{"formula": "SrBr2", "space_group": "Pnma", "property": "surface energy and band edges", "of": {"face": "(1 0 1)", "termination": "half a plane of Br, with Sr at 1.27 Å beneath it as cut"}, "method": {"name": "r²SCAN+rVV10 on a slab, with HSE06 for the band edges that are marked so", "program": "dft", "known_error": "In our tests on ten faces, ionisation energies were on average 0.4 eV off in HSE06 and 0.8 in r²SCAN, and up to 1.1 and 1.7 too low (MgO), and seven faces' affinities 0.3 and 0.4 eV off on average, and up to 0.9 and 1.2; the surface energy is untested."}, "notes": ["The band edges are the crystal's own, and leave out the face's states in the gap.", "The cut leaves half of one plane on each side, and a face that ends in a whole plane can have very different values.", "The cut breaks 6.3 Sr–Br (3.08 to 3.14 Å) bonds per nm², for the two new faces together.", "The slab is bare and stoichiometric. A learned potential (PET-OMat) chose its cut and starting positions, from which r²SCAN+rVV10 relaxed it, with its middle held. A reconstruction may have been missed.", "The remaining notes are on the crystal's structure and ground state.", "A real form can lie above another if it is made at high pressure or temperature. DFT can also misrank two forms, as r²SCAN puts rutile above anatase, and hcp Co above bcc.", "The gap of a halide in r²SCAN+rVV10 is typically 25 to 35% too narrow, by our tests."], "structure": {"cell": {"a": 11.279, "b": 4.675, "c": 7.753}, "sites": [["Sr", "4c", 0.1684, 0.25, 0.1377], ["Br", "4c", 0.3781, 0.25, 0.8833], ["Br", "4c", 0.3905, 0.25, 0.3817]], "relaxed_in": "r²SCAN+rVV10", "starting_structure": "a calculated one from the Materials Project", "slab": {"atoms": 36, "thickness_A": 19.2, "surface_cell": {"a": 4.68, "b": 13.69, "gamma": 90.0}}}, "values": {"surface_energy_J_per_m2": 0.25, "ionisation_energy_eV": 7.78, "electron_affinity_eV": 2.7, "ionisation_energy_hse06_eV": 8.23, "electron_affinity_hse06_eV": 2.54, "gap_at_face_eV": 4.91, "filled_surface_states_above_valence_top_eV": 0.17, "tensile_surface_stress_averaged_over_directions_N_per_m": 0.3, "outer_atoms_move_out_from_slab_middle_A": {"Br": 0.32}}, "ground_state": {"method": "r²SCAN+rVV10", "program": "dft", "energy_above_hull_meV_per_atom": 12, "magnetic_order": "none"}, "notes_on_the_results": {"notes": ["The remaining notes are on the crystal's structure and ground state.", "The crystal lies 12 meV per atom above another structure of this formula, a measured one (COD 1535424) in space group P4/n."]}, "run_times": {"this_property": ["The learned potential PET-OMat, first guess at the structure, which DFT may not use (12 atoms): 9 s on 4 vCPUs (AMD EPYC).", "The learned potential PET-OMat, screening and relaxations of candidate slabs, 3 runs (at most 128 atoms): from 54 s (1 face) to 4.1 min (14 faces) on 16 vCPUs (AMD EPYC), summing to 6.0 min.", "r²SCAN+rVV10 relaxation in a fixed cell, 6 runs (cell with vacuum): from 9 s (12 atoms, 12 k-points, 5 steps) to 38 s (36 atoms, 8 k-points, 4 steps) on 16 vCPUs (AMD EPYC), summing to 2.5 min.", "r²SCAN+rVV10 single point, 8 runs: from 7 s (12 atoms, 6 k-points, cell with vacuum) to 36 s (24 atoms, 10 k-points, cell with vacuum) on 4 vCPUs, summing to 2.0 min.", "r²SCAN+rVV10 single point, 4 runs (cell with vacuum): from 8 s (24 atoms, 15 k-points) to 23 s (36 atoms, 10 k-points) on 16 vCPUs (AMD EPYC), summing to 63 s.", "r²SCAN+rVV10 single point with band energies, 3 runs (cell with vacuum): from 20 s (24 atoms, 15 k-points, bands at 22 k-points) to 58 s (36 atoms, 10 k-points, bands at 18 k-points) on 16 vCPUs (AMD EPYC), summing to 2.1 min.", "r²SCAN+rVV10 single point with band energies, 2 runs (12 atoms, bands at 1 k-point): 10 s (16 k-points) and 11 s (30 k-points) on 4 vCPUs (AMD EPYC).", "HSE06 single point with band energies (12 atoms, 16 k-points, bands at 1 k-point): 9 s on 16 vCPUs (AMD EPYC).", "HSE06 single point, 3 runs (cell with vacuum): from 11 s (12 atoms, 6 k-points) to 48 s (24 atoms, 6 k-points) on 16 vCPUs (AMD EPYC), summing to 87 s.", "Together these used 3.7 vCPU-hours.", "These runs were for 3 cuts of its faces together."]}}